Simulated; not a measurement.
{"series": "Ir in the voids of amorphous conductors", "what_changes": "the host", "about": "These values are gathered from the members' own records, and the series may have further members that aren't given here. A pair of members is compared in the methods that have both. The methods disagree on it if two put it in opposite orders, each by more than any stated margin, and it's otherwise too close to tell if one is within that margin. Signs are counted likewise. A percentage is null where the mean size is within the margin. Agreement between methods doesn't show that they're right.", "quantities": [{"quantity": "the mean solution energy of an extra atom that was put into a void, against its element, in eV", "methods_and_checks": [{"for": ["amorphous Al₆₀Ti₄₀", "amorphous Co₅₀Ta₅₀", "amorphous Co₅₀Ti₅₀", "amorphous Co₅₀Zr₅₀", "amorphous Co₅₅W₄₅", "amorphous Cu₅₀Ta₅₀", "amorphous Cu₅₀Zr₅₀", "amorphous Ir₄₅Ta₅₅", "amorphous Ni₅₀Ta₅₀", "amorphous Ni₅₀Zr₅₀", "amorphous Ni₅₅W₄₅", "amorphous Ni₆₀Nb₄₀", "amorphous Ru₅₀Ta₅₀", "amorphous Ru₅₀Ti₅₀", "amorphous Ru₅₀Zr₅₀", "amorphous Ru₇₀Ta₃₀", "amorphous Ti₆₀Ni₄₀"], "about": "Plane-wave PAW DFT, on paths that a learned potential proposed, in cells of 100 to 120 atoms that learned potentials quenched. The other methods are single points on them, and PBEsol's and RPBE's are scaled to their own volumes. This missed its check. In 16 scored cases in glasses of metals alone, the main method's mean barrier was on average 48% from the measured activation energy of diffusion (Hahn et al., 1987; Dörner and Mehrer, 1991; Sharma et al., 1994; Faupel et al., 2003; Rigoni et al., 2024), and too low in all, where our mark was 20%. So these single hops' barriers and rates shouldn't be taken for those of long-range diffusion. Changes between guests in one glass were off by a mean of 0.18 eV, or 65% of their measured size, and 8 of the 8 over 0.3 eV had the right sign. Ag's mean barrier in CuZr was 32% over a doubtful measurement that we had set aside beforehand. No solution energy was checked. Sites differ, so in nitrides and carbides a case's mean solution energy has a standard error of about 0.24 eV (34% of its typical size), and its mean barrier one of 0.23 eV (18%). In other hosts those are 0.16 eV (26%) and 0.18 eV (16%)."}, {"for": ["amorphous Co₂₀Fe₆₀B₂₀", "amorphous Co₆₉W₁₄P₁₇", "amorphous Ni₈₀P₂₀", "amorphous Pd₇₈Cu₆Si₁₆", "amorphous Pd₈₀Si₂₀", "amorphous Ru₇₂B₂₈"], "about": "Plane-wave PAW DFT, on paths that a learned potential proposed, in cells of 100 to 120 atoms that learned potentials quenched. The other methods are single points on them, and PBEsol's and RPBE's are scaled to their own volumes. This missed its check. In 16 scored cases in Pd–Cu–Si and Fe–Ni–B glasses, the main method's mean barrier was on average 58% from the measured activation energy of diffusion (as tabulated by Faupel et al., Rev. Mod. Phys., 2003), and too low in all, where our mark was 25%. So these single hops' barriers and rates shouldn't be taken for those of long-range diffusion. Changes between guests in one glass were off by a mean of 0.84 eV, or 95% of their measured size, and 29 of the 45 over 0.3 eV had the right sign. No solution energy was checked. Sites differ, so in nitrides and carbides a case's mean solution energy has a standard error of about 0.24 eV (34% of its typical size), and its mean barrier one of 0.23 eV (18%). In other hosts those are 0.16 eV (26%) and 0.18 eV (16%)."}, {"for": ["amorphous Hf₄₁Si₁₁N₄₈", "amorphous MoN", "amorphous Mo₂C", "amorphous Mo₃₆Si₁₈N₄₆", "amorphous NbN", "amorphous Ru₃₇Ta₃₇N₂₆", "amorphous Ru₄₆W₂₈N₂₆", "amorphous TaB₂", "amorphous TaC", "amorphous TaN", "amorphous Ta₂N", "amorphous Ta₃₆Si₁₄N₅₀", "amorphous Ta₃₉Al₁₄N₄₇", "amorphous Ta₄N", "amorphous Ta₄N₅", "amorphous Ta₄₀W₃₅Si₂₅", "amorphous Ta₅₀N₃₂O₁₈", "amorphous Ta₅₀Si₂₀N₃₀", "amorphous Ta₇₅Si₂₅", "amorphous TiB₂", "amorphous TiN", "amorphous TiSi", "amorphous Ti₃₅Al₁₅N₅₀", "amorphous Ti₃₅Si₂₂N₄₃", "amorphous Ti₃₇Al₂₇C₃₆", "amorphous Ti₃₈B₂₅N₃₇", "amorphous Ti₄₂C₁₇N₄₁", "amorphous Ti₄₇N₃₃O₂₀", "amorphous VN", "amorphous WN", "amorphous WSi₂", "amorphous W₂C", "amorphous W₂N", "amorphous W₃₆Si₁₄N₅₀", "amorphous W₃₉Si₂₃N₃₈", "amorphous W₄N", "amorphous W₅₀Si₂₀N₃₀", "amorphous W₆₄B₂₀N₁₆", "amorphous ZrB₂", "amorphous Zr₄₁Si₁₁N₄₈"], "about": "Plane-wave PAW DFT, on paths that a learned potential proposed, in cells of 100 to 120 atoms that learned potentials quenched. The other methods are single points on them, and PBEsol's and RPBE's are scaled to their own volumes. This missed its check. It rests on three loose measurements of Cu's activation energy, with a mark of 25% on average. The last probably includes the energy of solution, and our mean top over the element is 58% under it. We found no value that we could use for amorphous Ta–N, Ta–Si–N, Ti–Si–N, W–N or a carbide. In 32 scored cases in metallic glasses the same barrier was on average 53% off, and too low in all. So these single hops' barriers and rates shouldn't be taken for those of long-range diffusion. No solution energy was checked. Sites differ, so in nitrides and carbides a case's mean solution energy has a standard error of about 0.24 eV (34% of its typical size), and its mean barrier one of 0.23 eV (18%). In other hosts those are 0.16 eV (26%) and 0.18 eV (16%)."}], "members": [{"member": "amorphous Al₆₀Ti₄₀"}, {"member": "amorphous Co₂₀Fe₆₀B₂₀"}, {"member": "amorphous Co₅₀Ta₅₀"}, {"member": "amorphous Co₅₀Ti₅₀"}, {"member": "amorphous Co₅₀Zr₅₀"}, {"member": "amorphous Co₅₅W₄₅"}, {"member": "amorphous Co₆₉W₁₄P₁₇"}, {"member": "amorphous Cu₅₀Ta₅₀", "note": "In 5 of 6 places it took a host atom's site. Its record has doubts on 1 of 6 places.", "PBEsol": -0.49}, {"member": "amorphous Cu₅₀Zr₅₀", "note": "In 1 of 6 places it took a host atom's site. Its record has doubts on 2 of 6 places.", "r²SCAN": -1.53, "PBEsol": -1.23, "RPBE": -1.38}, {"member": "amorphous Hf₄₁Si₁₁N₄₈", "note": "In 3 of 6 places it took a host atom's site.", "PBEsol": -0.8, "RPBE": -0.62}, {"member": "amorphous Ir₄₅Ta₅₅", "note": "In 3 of 6 places it took a host atom's site.", "r²SCAN": -0.72, "PBEsol": -0.74, "RPBE": -0.69}, {"member": "amorphous MoN", "note": "In 1 of 6 places it took a host atom's site.", "PBEsol": 0.84, "RPBE": 1.24}, {"member": "amorphous Mo₂C", "note": "In 4 of 6 places it took a host atom's site. Its record has doubts on 1 of 6 places.", "r²SCAN": 0.82, "PBEsol": 0.76}, {"member": "amorphous Mo₃₆Si₁₈N₄₆"}, {"member": "amorphous NbN", "note": "In 2 of 6 places it took a host atom's site. Its record has doubts on 4 of 6 places.", "r²SCAN": 0.71, "PBEsol": 0.59}, {"member": "amorphous Ni₅₀Ta₅₀", "note": "In 4 of 6 places it took a host atom's site.", "r²SCAN": -0.69, "PBEsol": -0.56, "RPBE": -0.6}, {"member": "amorphous Ni₅₀Zr₅₀", "note": "In 3 of 6 places it took a host atom's site.", "PBEsol": -1.04, "RPBE": -1.1}, {"member": "amorphous Ni₅₅W₄₅", "note": "In 6 of 6 places it took a host atom's site.", "r²SCAN": -0.44, "PBEsol": -0.37, "RPBE": -0.32}, {"member": "amorphous Ni₆₀Nb₄₀", "note": "In 5 of 6 places it took a host atom's site.", "r²SCAN": -0.6, "PBEsol": -0.43}, {"member": "amorphous Ni₈₀P₂₀"}, {"member": "amorphous Pd₇₈Cu₆Si₁₆", "note": "In 3 of 6 places it took a host atom's site.", "r²SCAN": 1.14, "PBEsol": 1.14, "RPBE": 1.08}, {"member": "amorphous Pd₈₀Si₂₀", "note": "In 2 of 6 places it took a host atom's site. Its record has doubts on 1 of 6 places.", "r²SCAN": 1.03, "PBEsol": 1.05, "RPBE": 0.98}, {"member": "amorphous Ru₃₇Ta₃₇N₂₆", "note": "In 1 of 6 places it took a host atom's site.", "r²SCAN": 1.01, "PBEsol": 1.0, "RPBE": 0.96}, {"member": "amorphous Ru₄₆W₂₈N₂₆", "note": "Its record has doubts on 1 of 6 places.", "RPBE": 0.91}, {"member": "amorphous Ru₅₀Ta₅₀", "note": "In 3 of 6 places it took a host atom's site. Its record has doubts on 1 of 6 places.", "r²SCAN": -0.36, "PBEsol": -0.28, "RPBE": -0.34}, {"member": "amorphous Ru₅₀Ti₅₀", "note": "In 1 of 6 places it took a host atom's site.", "PBEsol": -0.91, "RPBE": -0.9}, {"member": "amorphous Ru₅₀Zr₅₀", "note": "In 1 of 6 places it took a host atom's site.", "r²SCAN": -0.99, "PBEsol": -0.96, "RPBE": -0.95}, {"member": "amorphous Ru₇₀Ta₃₀", "note": "In 3 of 6 places it took a host atom's site.", "PBEsol": -0.54}, {"member": "amorphous Ru₇₂B₂₈", "note": "In 3 of 6 places it took a host atom's site.", "r²SCAN": 0.88}, {"member": "amorphous TaB₂", "note": "In 1 of 6 places it took a host atom's site. Its record has doubts on 1 of 6 places.", "PBEsol": 0.01, "RPBE": 0.22}, {"member": "amorphous TaC", "note": "In 1 of 6 places it took a host atom's site. Its record has doubts on 4 of 6 places.", "r²SCAN": -0.74, "PBEsol": -1.1}, {"member": "amorphous TaN", "note": "Its record has doubts on 2 of 6 places.", "PBEsol": 0.53, "RPBE": 0.8}, {"member": "amorphous Ta₂N", "note": "In 1 of 6 places it took a host atom's site. Its record has doubts on 2 of 6 places.", "r²SCAN": -0.88, "PBEsol": -0.88, "RPBE": -0.75}, {"member": "amorphous Ta₃₆Si₁₄N₅₀"}, {"member": "amorphous Ta₃₉Al₁₄N₄₇", "note": "In 2 of 6 places it took a host atom's site. Its record has doubts on 2 of 6 places.", "r²SCAN": 0.37, "PBEsol": 0.39, "RPBE": 0.43}, {"member": "amorphous Ta₄N", "r²SCAN": -1.62, "PBEsol": -1.44, "RPBE": -1.48}, {"member": "amorphous Ta₄N₅", "note": "Its record has doubts on 2 of 6 places.", "PBEsol": 0.75, "RPBE": 1.02}, {"member": "amorphous Ta₄₀W₃₅Si₂₅", "note": "Its record has doubts on 3 of 6 places.", "r²SCAN": -0.47, "PBEsol": -0.38, "RPBE": -0.39}, {"member": "amorphous Ta₅₀N₃₂O₁₈", "note": "In 1 of 6 places it took a host atom's site. Its record has doubts on 2 of 6 places.", "PBEsol": 0.7, "RPBE": 0.87}, {"member": "amorphous Ta₅₀Si₂₀N₃₀", "note": "In 3 of 6 places it took a host atom's site. Its record has doubts on 1 of 6 places.", "PBEsol": -0.41, "RPBE": -0.47}, {"member": "amorphous Ta₇₅Si₂₅", "PBEsol": -0.11, "RPBE": -0.18}, {"member": "amorphous TiB₂", "note": "In 2 of 6 places it took a host atom's site. Its record has doubts on 5 of 6 places.", "r²SCAN": -1.1, "PBEsol": -1.21, "RPBE": -1.03}, {"member": "amorphous TiN", "note": "Its record has doubts on 1 of 4 places.", "PBEsol": 0.78, "RPBE": 1.04}, {"member": "amorphous TiSi", "note": "In 1 of 6 places it took a host atom's site.", "r²SCAN": -1.49, "PBEsol": -1.29, "RPBE": -1.34}, {"member": "amorphous Ti₃₅Al₁₅N₅₀", "r²SCAN": 0.9, "RPBE": 1.04}, {"member": "amorphous Ti₃₅Si₂₂N₄₃"}, {"member": "amorphous Ti₃₇Al₂₇C₃₆", "note": "In 1 of 6 places it took a host atom's site.", "r²SCAN": -1.55, "PBEsol": -1.42, "RPBE": -1.36}, {"member": "amorphous Ti₃₈B₂₅N₃₇", "note": "Its record has doubts on 2 of 6 places.", "r²SCAN": -0.12, "PBEsol": -0.23, "RPBE": -0.01}, {"member": "amorphous Ti₄₂C₁₇N₄₁", "r²SCAN": 0.73, "PBEsol": 0.58, "RPBE": 0.96}, {"member": "amorphous Ti₄₇N₃₃O₂₀", "note": "Its record has doubts on 1 of 6 places.", "PBEsol": 1.17, "RPBE": 1.57}, {"member": "amorphous Ti₆₀Ni₄₀"}, {"member": "amorphous VN"}, {"member": "amorphous WN", "note": "Its record has doubts on 5 of 6 places.", "r²SCAN": 0.6, "PBEsol": 0.42, "RPBE": 0.78}, {"member": "amorphous WSi₂", "note": "In 1 of 6 places it took a host atom's site. Its record has doubts on 2 of 6 places.", "PBEsol": -1.41, "RPBE": -1.34}, {"member": "amorphous W₂C", "note": "Its record has doubts on 3 of 6 places.", "PBEsol": 0.42, "RPBE": 0.52}, {"member": "amorphous W₂N", "note": "Its record has doubts on 3 of 6 places.", "PBEsol": -0.3, "RPBE": -0.02}, {"member": "amorphous W₃₆Si₁₄N₅₀", "note": "Its record has doubts on 3 of 6 places.", "PBEsol": 0.53, "RPBE": 0.8}, {"member": "amorphous W₃₉Si₂₃N₃₈", "note": "In 1 of 6 places it took a host atom's site. Its record has doubts on 2 of 6 places.", "PBEsol": 0.03, "RPBE": 0.28}, {"member": "amorphous W₄N", "note": "Its record has doubts on 1 of 6 places.", "r²SCAN": -0.1, "PBEsol": -0.03, "RPBE": -0.05}, {"member": "amorphous W₅₀Si₂₀N₃₀", "note": "In 1 of 6 places it took a host atom's site.", "r²SCAN": -0.07, "PBEsol": -0.14, "RPBE": -0.02}, {"member": "amorphous W₆₄B₂₀N₁₆", "note": "In 2 of 6 places it took a host atom's site. Its record has doubts on 1 of 6 places.", "r²SCAN": 0.14, "PBEsol": 0.09, "RPBE": 0.18}, {"member": "amorphous ZrB₂", "note": "In 2 of 6 places it took a host atom's site. Its record has doubts on 2 of 6 places.", "r²SCAN": -0.83, "PBEsol": -0.77, "RPBE": -0.73}, {"member": "amorphous Zr₄₁Si₁₁N₄₈", "note": "In 1 of 6 places it took a host atom's site.", "r²SCAN": -0.21, "PBEsol": -0.13, "RPBE": 0.01}]}, {"quantity": "the mean barrier of the lowest single hop that was found from where it came to rest, in eV", "methods_and_checks": [{"for": ["amorphous Al₆₀Ti₄₀", "amorphous Co₅₀Ta₅₀", "amorphous Co₅₀Ti₅₀", "amorphous Co₅₀Zr₅₀", "amorphous Co₅₅W₄₅", "amorphous Cu₅₀Ta₅₀", "amorphous Cu₅₀Zr₅₀", "amorphous Ir₄₅Ta₅₅", "amorphous Ni₅₀Ta₅₀", "amorphous Ni₅₀Zr₅₀", "amorphous Ni₅₅W₄₅", "amorphous Ni₆₀Nb₄₀", "amorphous Ru₅₀Ta₅₀", "amorphous Ru₅₀Ti₅₀", "amorphous Ru₅₀Zr₅₀", "amorphous Ru₇₀Ta₃₀", "amorphous Ti₆₀Ni₄₀"], "about": "Plane-wave PAW DFT, on paths that a learned potential proposed, in cells of 100 to 120 atoms that learned potentials quenched. The other methods are single points on them, and PBEsol's and RPBE's are scaled to their own volumes. This missed its check. In 16 scored cases in glasses of metals alone, the main method's mean barrier was on average 48% from the measured activation energy of diffusion (Hahn et al., 1987; Dörner and Mehrer, 1991; Sharma et al., 1994; Faupel et al., 2003; Rigoni et al., 2024), and too low in all, where our mark was 20%. So these single hops' barriers and rates shouldn't be taken for those of long-range diffusion. Changes between guests in one glass were off by a mean of 0.18 eV, or 65% of their measured size, and 8 of the 8 over 0.3 eV had the right sign. Ag's mean barrier in CuZr was 32% over a doubtful measurement that we had set aside beforehand. No solution energy was checked. Sites differ, so in nitrides and carbides a case's mean solution energy has a standard error of about 0.24 eV (34% of its typical size), and its mean barrier one of 0.23 eV (18%). In other hosts those are 0.16 eV (26%) and 0.18 eV (16%)."}, {"for": ["amorphous Co₂₀Fe₆₀B₂₀", "amorphous Co₆₉W₁₄P₁₇", "amorphous Ni₈₀P₂₀", "amorphous Pd₇₈Cu₆Si₁₆", "amorphous Pd₈₀Si₂₀", "amorphous Ru₇₂B₂₈"], "about": "Plane-wave PAW DFT, on paths that a learned potential proposed, in cells of 100 to 120 atoms that learned potentials quenched. The other methods are single points on them, and PBEsol's and RPBE's are scaled to their own volumes. This missed its check. In 16 scored cases in Pd–Cu–Si and Fe–Ni–B glasses, the main method's mean barrier was on average 58% from the measured activation energy of diffusion (as tabulated by Faupel et al., Rev. Mod. Phys., 2003), and too low in all, where our mark was 25%. So these single hops' barriers and rates shouldn't be taken for those of long-range diffusion. Changes between guests in one glass were off by a mean of 0.84 eV, or 95% of their measured size, and 29 of the 45 over 0.3 eV had the right sign. No solution energy was checked. Sites differ, so in nitrides and carbides a case's mean solution energy has a standard error of about 0.24 eV (34% of its typical size), and its mean barrier one of 0.23 eV (18%). In other hosts those are 0.16 eV (26%) and 0.18 eV (16%)."}, {"for": ["amorphous Hf₄₁Si₁₁N₄₈", "amorphous MoN", "amorphous Mo₂C", "amorphous Mo₃₆Si₁₈N₄₆", "amorphous NbN", "amorphous Ru₃₇Ta₃₇N₂₆", "amorphous Ru₄₆W₂₈N₂₆", "amorphous TaB₂", "amorphous TaC", "amorphous TaN", "amorphous Ta₂N", "amorphous Ta₃₆Si₁₄N₅₀", "amorphous Ta₃₉Al₁₄N₄₇", "amorphous Ta₄N", "amorphous Ta₄N₅", "amorphous Ta₄₀W₃₅Si₂₅", "amorphous Ta₅₀N₃₂O₁₈", "amorphous Ta₅₀Si₂₀N₃₀", "amorphous Ta₇₅Si₂₅", "amorphous TiB₂", "amorphous TiN", "amorphous TiSi", "amorphous Ti₃₅Al₁₅N₅₀", "amorphous Ti₃₅Si₂₂N₄₃", "amorphous Ti₃₇Al₂₇C₃₆", "amorphous Ti₃₈B₂₅N₃₇", "amorphous Ti₄₂C₁₇N₄₁", "amorphous Ti₄₇N₃₃O₂₀", "amorphous VN", "amorphous WN", "amorphous WSi₂", "amorphous W₂C", "amorphous W₂N", "amorphous W₃₆Si₁₄N₅₀", "amorphous W₃₉Si₂₃N₃₈", "amorphous W₄N", "amorphous W₅₀Si₂₀N₃₀", "amorphous W₆₄B₂₀N₁₆", "amorphous ZrB₂", "amorphous Zr₄₁Si₁₁N₄₈"], "about": "Plane-wave PAW DFT, on paths that a learned potential proposed, in cells of 100 to 120 atoms that learned potentials quenched. The other methods are single points on them, and PBEsol's and RPBE's are scaled to their own volumes. This missed its check. It rests on three loose measurements of Cu's activation energy, with a mark of 25% on average. The last probably includes the energy of solution, and our mean top over the element is 58% under it. We found no value that we could use for amorphous Ta–N, Ta–Si–N, Ti–Si–N, W–N or a carbide. In 32 scored cases in metallic glasses the same barrier was on average 53% off, and too low in all. So these single hops' barriers and rates shouldn't be taken for those of long-range diffusion. No solution energy was checked. Sites differ, so in nitrides and carbides a case's mean solution energy has a standard error of about 0.24 eV (34% of its typical size), and its mean barrier one of 0.23 eV (18%). In other hosts those are 0.16 eV (26%) and 0.18 eV (16%)."}]}, {"quantity": "the mean energy at that hop's top, against the guest's element, in eV", "methods_and_checks": [{"for": ["amorphous Al₆₀Ti₄₀", "amorphous Co₅₀Ta₅₀", "amorphous Co₅₀Ti₅₀", "amorphous Co₅₀Zr₅₀", "amorphous Co₅₅W₄₅", "amorphous Cu₅₀Ta₅₀", "amorphous Cu₅₀Zr₅₀", "amorphous Ir₄₅Ta₅₅", "amorphous Ni₅₀Ta₅₀", "amorphous Ni₅₀Zr₅₀", "amorphous Ni₅₅W₄₅", "amorphous Ni₆₀Nb₄₀", "amorphous Ru₅₀Ta₅₀", "amorphous Ru₅₀Ti₅₀", "amorphous Ru₅₀Zr₅₀", "amorphous Ru₇₀Ta₃₀", "amorphous Ti₆₀Ni₄₀"], "about": "Plane-wave PAW DFT, on paths that a learned potential proposed, in cells of 100 to 120 atoms that learned potentials quenched. The other methods are single points on them, and PBEsol's and RPBE's are scaled to their own volumes. This missed its check. In 16 scored cases in glasses of metals alone, the main method's mean barrier was on average 48% from the measured activation energy of diffusion (Hahn et al., 1987; Dörner and Mehrer, 1991; Sharma et al., 1994; Faupel et al., 2003; Rigoni et al., 2024), and too low in all, where our mark was 20%. So these single hops' barriers and rates shouldn't be taken for those of long-range diffusion. Changes between guests in one glass were off by a mean of 0.18 eV, or 65% of their measured size, and 8 of the 8 over 0.3 eV had the right sign. Ag's mean barrier in CuZr was 32% over a doubtful measurement that we had set aside beforehand. No solution energy was checked. Sites differ, so in nitrides and carbides a case's mean solution energy has a standard error of about 0.24 eV (34% of its typical size), and its mean barrier one of 0.23 eV (18%). In other hosts those are 0.16 eV (26%) and 0.18 eV (16%)."}, {"for": ["amorphous Co₂₀Fe₆₀B₂₀", "amorphous Co₆₉W₁₄P₁₇", "amorphous Ni₈₀P₂₀", "amorphous Pd₇₈Cu₆Si₁₆", "amorphous Pd₈₀Si₂₀", "amorphous Ru₇₂B₂₈"], "about": "Plane-wave PAW DFT, on paths that a learned potential proposed, in cells of 100 to 120 atoms that learned potentials quenched. The other methods are single points on them, and PBEsol's and RPBE's are scaled to their own volumes. This missed its check. In 16 scored cases in Pd–Cu–Si and Fe–Ni–B glasses, the main method's mean barrier was on average 58% from the measured activation energy of diffusion (as tabulated by Faupel et al., Rev. Mod. Phys., 2003), and too low in all, where our mark was 25%. So these single hops' barriers and rates shouldn't be taken for those of long-range diffusion. Changes between guests in one glass were off by a mean of 0.84 eV, or 95% of their measured size, and 29 of the 45 over 0.3 eV had the right sign. No solution energy was checked. Sites differ, so in nitrides and carbides a case's mean solution energy has a standard error of about 0.24 eV (34% of its typical size), and its mean barrier one of 0.23 eV (18%). In other hosts those are 0.16 eV (26%) and 0.18 eV (16%)."}, {"for": ["amorphous Hf₄₁Si₁₁N₄₈", "amorphous MoN", "amorphous Mo₂C", "amorphous Mo₃₆Si₁₈N₄₆", "amorphous NbN", "amorphous Ru₃₇Ta₃₇N₂₆", "amorphous Ru₄₆W₂₈N₂₆", "amorphous TaB₂", "amorphous TaC", "amorphous TaN", "amorphous Ta₂N", "amorphous Ta₃₆Si₁₄N₅₀", "amorphous Ta₃₉Al₁₄N₄₇", "amorphous Ta₄N", "amorphous Ta₄N₅", "amorphous Ta₄₀W₃₅Si₂₅", "amorphous Ta₅₀N₃₂O₁₈", "amorphous Ta₅₀Si₂₀N₃₀", "amorphous Ta₇₅Si₂₅", "amorphous TiB₂", "amorphous TiN", "amorphous TiSi", "amorphous Ti₃₅Al₁₅N₅₀", "amorphous Ti₃₅Si₂₂N₄₃", "amorphous Ti₃₇Al₂₇C₃₆", "amorphous Ti₃₈B₂₅N₃₇", "amorphous Ti₄₂C₁₇N₄₁", "amorphous Ti₄₇N₃₃O₂₀", "amorphous VN", "amorphous WN", "amorphous WSi₂", "amorphous W₂C", "amorphous W₂N", "amorphous W₃₆Si₁₄N₅₀", "amorphous W₃₉Si₂₃N₃₈", "amorphous W₄N", "amorphous W₅₀Si₂₀N₃₀", "amorphous W₆₄B₂₀N₁₆", "amorphous ZrB₂", "amorphous Zr₄₁Si₁₁N₄₈"], "about": "Plane-wave PAW DFT, on paths that a learned potential proposed, in cells of 100 to 120 atoms that learned potentials quenched. The other methods are single points on them, and PBEsol's and RPBE's are scaled to their own volumes. This missed its check. It rests on three loose measurements of Cu's activation energy, with a mark of 25% on average. The last probably includes the energy of solution, and our mean top over the element is 58% under it. We found no value that we could use for amorphous Ta–N, Ta–Si–N, Ti–Si–N, W–N or a carbide. In 32 scored cases in metallic glasses the same barrier was on average 53% off, and too low in all. So these single hops' barriers and rates shouldn't be taken for those of long-range diffusion. No solution energy was checked. Sites differ, so in nitrides and carbides a case's mean solution energy has a standard error of about 0.24 eV (34% of its typical size), and its mean barrier one of 0.23 eV (18%). In other hosts those are 0.16 eV (26%) and 0.18 eV (16%)."}], "members": [{"member": "amorphous Al₆₀Ti₄₀"}, {"member": "amorphous Co₂₀Fe₆₀B₂₀"}, {"member": "amorphous Co₅₀Ta₅₀"}, {"member": "amorphous Co₅₀Ti₅₀"}, {"member": "amorphous Co₅₀Zr₅₀"}, {"member": "amorphous Co₅₅W₄₅"}, {"member": "amorphous Co₆₉W₁₄P₁₇"}, {"member": "amorphous Cu₅₀Ta₅₀", "note": "In 5 of 6 places it took a host atom's site. Its record has doubts on 1 of 6 places.", "r²SCAN": 0.99, "RPBE": 0.89}, {"member": "amorphous Cu₅₀Zr₅₀", "note": "In 1 of 6 places it took a host atom's site. Its record has doubts on 2 of 6 places.", "r²SCAN": -0.75, "PBEsol": -0.53, "RPBE": -0.7}, {"member": "amorphous Hf₄₁Si₁₁N₄₈", "note": "In 3 of 6 places it took a host atom's site.", "r²SCAN": 0.95, "PBEsol": 1.01, "RPBE": 1.06}, {"member": "amorphous Ir₄₅Ta₅₅", "note": "In 3 of 6 places it took a host atom's site.", "r²SCAN": 0.77, "PBEsol": 0.76, "RPBE": 0.69}, {"member": "amorphous MoN", "note": "In 1 of 6 places it took a host atom's site.", "r²SCAN": 2.54, "PBEsol": 2.27, "RPBE": 2.57}, {"member": "amorphous Mo₂C", "note": "In 4 of 6 places it took a host atom's site. Its record has doubts on 1 of 6 places.", "PBEsol": 2.85, "RPBE": 2.72}, {"member": "amorphous Mo₃₆Si₁₈N₄₆"}, {"member": "amorphous NbN", "note": "In 2 of 6 places it took a host atom's site. Its record has doubts on 4 of 6 places.", "r²SCAN": 2.6, "PBEsol": 2.49, "RPBE": 2.57}, {"member": "amorphous Ni₅₀Ta₅₀", "note": "In 4 of 6 places it took a host atom's site.", "r²SCAN": 1.14, "PBEsol": 1.28, "RPBE": 1.0}, {"member": "amorphous Ni₅₀Zr₅₀", "note": "In 3 of 6 places it took a host atom's site.", "r²SCAN": -0.33, "PBEsol": -0.08, "RPBE": -0.26}, {"member": "amorphous Ni₅₅W₄₅", "note": "In 6 of 6 places it took a host atom's site.", "r²SCAN": 1.5, "PBEsol": 1.59, "RPBE": 1.36}, {"member": "amorphous Ni₆₀Nb₄₀", "note": "In 5 of 6 places it took a host atom's site.", "PBEsol": 1.12, "RPBE": 0.9}, {"member": "amorphous Ni₈₀P₂₀"}, {"member": "amorphous Pd₇₈Cu₆Si₁₆", "note": "In 3 of 6 places it took a host atom's site.", "r²SCAN": 2.1, "PBEsol": 2.19, "RPBE": 1.97}, {"member": "amorphous Pd₈₀Si₂₀", "note": "In 2 of 6 places it took a host atom's site. Its record has doubts on 1 of 6 places.", "r²SCAN": 2.11, "PBEsol": 2.22, "RPBE": 1.95}, {"member": "amorphous Ru₃₇Ta₃₇N₂₆", "note": "In 1 of 6 places it took a host atom's site.", "r²SCAN": 2.7, "PBEsol": 2.66, "RPBE": 2.54}, {"member": "amorphous Ru₄₆W₂₈N₂₆", "note": "Its record has doubts on 1 of 6 places.", "r²SCAN": 2.12, "PBEsol": 2.1, "RPBE": 2.12}, {"member": "amorphous Ru₅₀Ta₅₀", "note": "In 3 of 6 places it took a host atom's site. Its record has doubts on 1 of 6 places.", "r²SCAN": 0.88, "PBEsol": 0.96, "RPBE": 0.82}, {"member": "amorphous Ru₅₀Ti₅₀", "note": "In 1 of 6 places it took a host atom's site.", "r²SCAN": 0.31, "PBEsol": 0.45, "RPBE": 0.31}, {"member": "amorphous Ru₅₀Zr₅₀", "note": "In 1 of 6 places it took a host atom's site.", "r²SCAN": 0.12, "PBEsol": 0.24, "RPBE": 0.11}, {"member": "amorphous Ru₇₀Ta₃₀", "note": "In 3 of 6 places it took a host atom's site.", "r²SCAN": 1.62, "PBEsol": 1.66, "RPBE": 1.5}, {"member": "amorphous Ru₇₂B₂₈", "note": "In 3 of 6 places it took a host atom's site.", "r²SCAN": 2.79, "PBEsol": 2.95, "RPBE": 2.65}, {"member": "amorphous TaB₂", "note": "In 1 of 6 places it took a host atom's site. Its record has doubts on 1 of 6 places.", "PBEsol": 1.88, "RPBE": 1.94}, {"member": "amorphous TaC", "note": "In 1 of 6 places it took a host atom's site. Its record has doubts on 4 of 6 places.", "PBEsol": 0.89, "RPBE": 1.12}, {"member": "amorphous TaN", "note": "Its record has doubts on 2 of 6 places.", "r²SCAN": 2.49, "PBEsol": 2.33, "RPBE": 2.43}, {"member": "amorphous Ta₂N", "note": "In 1 of 6 places it took a host atom's site. Its record has doubts on 2 of 6 places.", "r²SCAN": 0.96, "PBEsol": 0.92, "RPBE": 0.95}, {"member": "amorphous Ta₃₆Si₁₄N₅₀"}, {"member": "amorphous Ta₃₉Al₁₄N₄₇", "note": "In 2 of 6 places it took a host atom's site. Its record has doubts on 2 of 6 places.", "PBEsol": 2.41, "RPBE": 2.31}, {"member": "amorphous Ta₄N", "r²SCAN": 0.88, "PBEsol": 1.06, "RPBE": 0.89}, {"member": "amorphous Ta₄N₅", "note": "Its record has doubts on 2 of 6 places.", "r²SCAN": 2.27, "PBEsol": 2.13, "RPBE": 2.3}, {"member": "amorphous Ta₄₀W₃₅Si₂₅", "note": "Its record has doubts on 3 of 6 places.", "r²SCAN": 0.8, "PBEsol": 0.88, "RPBE": 0.82}, {"member": "amorphous Ta₅₀N₃₂O₁₈", "note": "In 1 of 6 places it took a host atom's site. Its record has doubts on 2 of 6 places.", "r²SCAN": 2.37, "PBEsol": 2.53, "RPBE": 2.62}, {"member": "amorphous Ta₅₀Si₂₀N₃₀", "note": "In 3 of 6 places it took a host atom's site. Its record has doubts on 1 of 6 places.", "r²SCAN": 0.91, "PBEsol": 1.07, "RPBE": 0.92}, {"member": "amorphous Ta₇₅Si₂₅", "PBEsol": 0.99, "RPBE": 0.86}, {"member": "amorphous TiB₂", "note": "In 2 of 6 places it took a host atom's site. Its record has doubts on 5 of 6 places.", "r²SCAN": 0.94, "PBEsol": 0.96, "RPBE": 0.92}, {"member": "amorphous TiN", "note": "Its record has doubts on 1 of 4 places.", "r²SCAN": 2.93, "PBEsol": 2.83, "RPBE": 2.94}, {"member": "amorphous TiSi", "note": "In 1 of 6 places it took a host atom's site.", "PBEsol": 0.48, "RPBE": 0.28}, {"member": "amorphous Ti₃₅Al₁₅N₅₀", "r²SCAN": 2.63, "PBEsol": 2.46, "RPBE": 2.63}, {"member": "amorphous Ti₃₅Si₂₂N₄₃"}, {"member": "amorphous Ti₃₇Al₂₇C₃₆", "note": "In 1 of 6 places it took a host atom's site.", "r²SCAN": -0.7, "PBEsol": -0.52, "RPBE": -0.55}, {"member": "amorphous Ti₃₈B₂₅N₃₇", "note": "Its record has doubts on 2 of 6 places.", "r²SCAN": 1.53, "PBEsol": 1.34, "RPBE": 1.57}, {"member": "amorphous Ti₄₂C₁₇N₄₁", "r²SCAN": 2.1, "PBEsol": 1.85, "RPBE": 2.22}, {"member": "amorphous Ti₄₇N₃₃O₂₀", "note": "Its record has doubts on 1 of 6 places.", "r²SCAN": 2.85, "PBEsol": 2.77, "RPBE": 3.22}, {"member": "amorphous Ti₆₀Ni₄₀"}, {"member": "amorphous VN"}, {"member": "amorphous WN", "note": "Its record has doubts on 5 of 6 places.", "r²SCAN": 2.39, "PBEsol": 2.06, "RPBE": 2.41}, {"member": "amorphous WSi₂", "note": "In 1 of 6 places it took a host atom's site. Its record has doubts on 2 of 6 places.", "PBEsol": -0.18, "RPBE": -0.18}, {"member": "amorphous W₂C", "note": "Its record has doubts on 3 of 6 places.", "r²SCAN": 2.36, "PBEsol": 2.27, "RPBE": 2.29}, {"member": "amorphous W₂N", "note": "Its record has doubts on 3 of 6 places.", "PBEsol": 1.39, "RPBE": 1.63}, {"member": "amorphous W₃₆Si₁₄N₅₀", "note": "Its record has doubts on 3 of 6 places.", "r²SCAN": 1.91, "PBEsol": 1.68}, {"member": "amorphous W₃₉Si₂₃N₃₈", "note": "In 1 of 6 places it took a host atom's site. Its record has doubts on 2 of 6 places.", "r²SCAN": 2.06, "PBEsol": 1.92, "RPBE": 1.98}, {"member": "amorphous W₄N", "note": "Its record has doubts on 1 of 6 places.", "r²SCAN": 1.78, "PBEsol": 1.79, "RPBE": 1.71}, {"member": "amorphous W₅₀Si₂₀N₃₀", "note": "In 1 of 6 places it took a host atom's site.", "r²SCAN": 1.54, "PBEsol": 1.46, "RPBE": 1.48}, {"member": "amorphous W₆₄B₂₀N₁₆", "note": "In 2 of 6 places it took a host atom's site. Its record has doubts on 1 of 6 places.", "r²SCAN": 2.24, "PBEsol": 2.16, "RPBE": 2.19}, {"member": "amorphous ZrB₂", "note": "In 2 of 6 places it took a host atom's site. Its record has doubts on 2 of 6 places.", "r²SCAN": 1.38, "PBEsol": 1.48, "RPBE": 1.36}, {"member": "amorphous Zr₄₁Si₁₁N₄₈", "note": "In 1 of 6 places it took a host atom's site.", "r²SCAN": 1.11, "RPBE": 1.24}]}]}